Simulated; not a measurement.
{"formula": "ZnMnInS4", "space_group": "Imma", "property": "lattice thermal conductivity", "of": {"temperature_K": 600}, "method": {"name": "the phonons' Boltzmann equation with three-phonon, four-phonon and isotope scattering but none by electrons or spins, and wave-like tunnelling between branches, on forces from r²SCAN", "program": "The DFT code, phono3py 4.13 and FourPhonon 1.3, with our own scripts for the force constants", "known_error": "In our test on six metals, against the lattice's part in published calculations that have the electrons' scattering, three came within 15% and three were about 2 to 4 times too high, and four carbides and nitrides that we checked for their high values were 4 to 9 times too high."}, "notes": ["The crystal is taken as perfectly ordered, and any mixing of its elements on one kind of site, as in a solid solution, would usually lower the conductivity, and greatly if their masses differ widely.", "The conductivity is a mean over directions, for the perfect lattice as it is at 0 K, whether or not that survives to this temperature.", "The force constants were fitted to the forces in 100 randomly displaced supercells, without the long-range forces of Born charges, which need a gap.", "The forces are those of the ferromagnetic state that was calculated, at 0 K. Heat that the spins carry is left out, and so is their scattering of phonons. That scattering would lower the lattice's part, above all where the spins are disordered.", "In r²SCAN the crystal has no gap, or one of under 0.1 eV. Heat that electrons carry, which is most of a good metal's, is left out, and so is their scattering of phonons. In our test, InAs, InSb and black phosphorus, whose calculated gaps are under 0.1 eV, came within 13% of their measured conductivities. Cu, TiC and θ-TaN came within 15% of the lattice's part in published calculations that have that scattering, but W was 4 times as high. Al was about 2 to 3.5 times as high as published even without it. TiN, HfN, TaC and NbC, which were checked for their high values, were 4 to 9 times as high as published lattice parts.", "The strongest bonds set the cubic forces' share, which says little of a loosely held atom.", "The carriers' medians are weighted by the heat that each mode carries, and that of the free path needn't be the product of the other two. These medians follow whichever modes still carry the heat, so more scattering can raise them.", "Branches are counted from the lowest at each wavevector.", "The phonons' mesh has 630 wavevectors, and a listed mode's share of the heat is that of all its equivalent wavevectors together. The modes nearest Γ also stand for the longer waves that the mesh misses, so their shares, and those of the lowest frequencies, depend on the mesh.", "Tunnelling between branches is in the conductivity, and is left out of the shares of the heat and of the medians.", "An element's sites are numbered in the order in which the structure lists them.", "The heat capacity and the diffusivity too are the vibrations' alone.", "The supercells' electrons are smeared by 0.2 eV, which weakens any anomaly that comes from the Fermi surface.", "Wavevectors q are in the reciprocal axes of the conventional cell.", "The remaining notes are on the crystal's structure and ground state.", "Without a U, r²SCAN can turn an insulating sulfide or selenide with moments into a metal, as r²SCAN did GaV₄S₈ in our tests, though most such metals had no gap in HSE06 either.", "r²SCAN can give a metal moments that are too large, or that the real one lacks, and can choose the wrong order."], "caution": "Some of these results are doubtful; see the notes after them.", "structure": {"cell": {"a": 7.364, "b": 7.462, "c": 10.196}, "sites": [["Zn", "4e", 0, 0.25, 0.626], ["Mn", "4c", 0.25, 0.25, 0.25], ["In", "4a", 0, 0, 0], ["S", "8h", 0, 0.0193, 0.2535], ["S", "8i", 0.2449, 0.25, 0.0135]], "relaxed_in": "r²SCAN", "starting_structure": "a calculated one from the Alexandria database"}, "values": {"conductivity_W_per_m_K": 2.4, "conductivity_by_axis_W_per_m_K": {"a": 2.5, "b": 2.4, "c": 2.3}, "isotopically_pure_conductivity_W_per_m_K": 2.4, "conductivity_in_100_nm_grains_W_per_m_K": 1.7, "conductivity_by_axis_within_one_100_nm_grain_W_per_m_K": {"a": 1.7, "b": 1.7, "c": 1.6}, "frequency_below_which_heat_is_carried_in_100_nm_grains_cm-1": {"50%": 51, "90%": 161}, "percent_of_heat_by_the_lowest_three_branches_in_100_nm_grains": 67, "lattice_thermal_diffusivity_mm2_per_s": 1.2, "isochoric_heat_capacity_MJ_per_m3_K": 2.02, "heat_carriers": {"median_free_path_nm": 34, "median_speed_km_per_s": 2.9, "median_lifetime_ps": 11, "percent_of_heat_capacity_that_carries_half_the_heat": 0.35}, "frequency_below_which_heat_is_carried_cm-1": {"50%": 39, "90%": 129}, "percent_of_heat_by_frequency_cm-1": {"0 to 20": 6, "20 to 40": 45, "40 to 60": 24, "60 to 80": 9, "80 to 100": 3, "100 to 120": 2, "120 to 140": 3, "140 to 160": 2, "160 to 180": 2, "over 180": 4}, "percent_of_heat_by_branch": {"1": 19, "2": 40, "3": 19, "4": 3, "5": 4, "6": 1, "7 to 42": 15}, "modes_that_carry_the_most_heat": [{"branch": 2, "at": "q = (0, 1/7, 0)", "equivalent_wavevectors": 2, "frequency_cm-1": 21, "speed_km_per_s": 3.1, "lifetime_ps": 100, "percent_of_heat": 4.8}, {"branch": 2, "at": "q = (1/9, 0, 0)", "equivalent_wavevectors": 2, "frequency_cm-1": 16, "speed_km_per_s": 3.1, "lifetime_ps": 140, "percent_of_heat": 4.4}, {"branch": 2, "at": "q = (1/9, 1/7, 0)", "equivalent_wavevectors": 4, "frequency_cm-1": 25, "speed_km_per_s": 3.0, "lifetime_ps": 60, "percent_of_heat": 3.9}, {"branch": 3, "at": "q = (1/9, 0, 0)", "equivalent_wavevectors": 2, "frequency_cm-1": 27, "speed_km_per_s": 5.2, "lifetime_ps": 42, "percent_of_heat": 3.7}, {"branch": 2, "at": "q = (0, 0, 1/5)", "equivalent_wavevectors": 2, "frequency_cm-1": 20, "speed_km_per_s": 3.0, "lifetime_ps": 81, "percent_of_heat": 3.5}, {"branch": 3, "at": "q = (1/9, 0, 1/5)", "equivalent_wavevectors": 4, "frequency_cm-1": 45, "speed_km_per_s": 5.2, "lifetime_ps": 17, "percent_of_heat": 3.5}, {"branch": 2, "at": "q = (1/9, 1/7, 1/5)", "equivalent_wavevectors": 8, "frequency_cm-1": 32, "speed_km_per_s": 3.0, "lifetime_ps": 28, "percent_of_heat": 3.4}, {"branch": 3, "at": "q = (0, 1/7, 0)", "equivalent_wavevectors": 2, "frequency_cm-1": 35, "speed_km_per_s": 5.4, "lifetime_ps": 20, "percent_of_heat": 2.7}], "heat_capacity_weighted_anharmonic_linewidth_percent_of_frequency": 6.2, "cubic_forces_at_classical_thermal_displacements_percent_of_harmonic": 28, "four_phonon_percent_of_heat_carrying_phonons_scattering": 14, "tunnelling_percent_of_conductivity": 15}, "ground_state": {"method": "r²SCAN", "program": "dft", "energy_above_hull_meV_per_atom": 51, "magnetic_order": "ferromagnetic"}, "notes_on_the_results": {"notes": ["The conductivity would be 15% higher without four-phonon scattering, and unchanged in the relaxation-time approximation.", "Our own correction for the longest sound waves, which phono3py's mesh samples poorly, gives 15% of the conductivity.", "The grains' walls are taken to scatter every phonon. The conductivity in grains includes 0.36 W/(m K) of tunnelling, which was calculated again with the walls' scattering added to the modes' widths. The values by axis within one grain include tunnelling.", "Tunnelling isn't calculated again for the mean values without four-phonon scattering and with one isotope of each element, but is held at 0.36 W/(m K).", "By the fitted force constants, the lowest optical mode at Γ is 60 cm⁻¹, moving the atoms mostly along a, with 78% of its kinetic energy on In and 15% on S (12% on S2); and the lowest mode of the waves that double the cell, at q = (1/2, 0, 1/2), is 43 cm⁻¹, moving the atoms mostly along b, with 62% of its kinetic energy on In and 25% on S (17% on S2). A mode can be low because its atoms are heavy, so these shares needn't show which atom is held most loosely.", "At 600 K its phonons are strongly damped. Heat then also shifts their frequencies, which is left out, and can change the value by a third or more.", "A separate calculation of its harmonic spectrum, by frozen waves, found no imaginary mode at its own wavevectors."]}, "run_times": {"this_property": ["Drawing of randomly displaced supercells: 2 s on 4 vCPUs (AMD EPYC).", "r²SCAN single point, 104 runs (spin-polarised): from 37 s (56 atoms, 16 k-points) to 4.9 min (70 atoms, 24 k-points) on 16 vCPUs (Intel Xeon), summing to 2.7 h.", "phono3py and FourPhonon, phonon Boltzmann transport with three-phonon scattering and randomly sampled four-phonon processes, after a fit of force constants to given forces (14 atoms, 630 three-phonon q-points): 4.9 min on 16 vCPUs (Intel Xeon).", "Together these used 44 vCPU-hours."]}}